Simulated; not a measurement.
{"formula": "ZnSnSb2", "space_group": "I-42d", "property": "point defect", "of": {"defect": "Al on Zn's site"}, "method": {"name": "r²SCAN+rVV10 supercell at one k-point, searched from several starting structures in PBEsol, corrected for its size, and set against HSE06's band edges", "program": "VASP 6.6.1, with our DFT code for the band edges and the permittivity, and pydefect 0.10.1 for the correction", "known_error": "Twenty donors' levels were 0.15 eV from measured ones on average, but the seven deeper than 0.1 eV were 0.4 off and the worst 1.4; formation energies were 0.5 eV off for Schottky and Frenkel pairs, nearly all in halides, and a like calculation of neutral oxygen vacancies was 0.8 eV off."}, "notes": ["Charges from +1 to −1 were calculated, in a supercell of 48 atoms whose images lie 11.8 Å apart. There, at one mean-value k-point, away from Γ, VASP relaxed seven defect structures with PBEsol, and then, with r²SCAN+rVV10, the best at each charge that the defect held. A relaxation stops, often at its first step in the second functional, once it is predicted to gain under 4 meV more in the first or 8 meV in the second, and that gain is counted. One that runs out of steps may have up to 50 meV left. The size correction (after Kumagai and Oba) uses a static permittivity of 15.2 to 15.4 by axis, from our DFT code's perturbation theory with r²SCAN. That functional gives this crystal a direct gap of only 0.26 eV, so the permittivity is a rough one, from a coarse k-mesh that avoids the points of high symmetry.", "The remaining notes are on the crystal's structure and ground state.", "With spin–orbit coupling a gap in r²SCAN+rVV10 is usually too narrow, so it needn't be nearer the real one than the gap without."], "caution": "Some of these results are doubtful; see the notes after them.", "values": {"host_band_gap_eV": 0.57, "stable_charges": [1, 0], "transition_levels": [{"charges": "+1/0", "above_valence_band_eV": 0.57, "below_conduction_band_eV": 0.0, "kind": "shallow donor"}], "formation_energy_with_fermi_level_at_valence_band_top_eV": {"+1": 0.06, "0": 0.63}, "formation_energy_with_fermi_level_in_mid_gap_eV": 0.35, "growth_for_these_energies": {"favours_the_defect": "most", "chemical_potentials_from_elements_at_0_K_eV": {"Al": -0.47, "Zn": -0.32}, "in_equilibrium_with": ["solid AlSb from the Materials Project", "solid SnSb from the Materials Project"]}}, "structure": {"cell": {"a": 6.277, "c": 12.607}, "sites": [["Zn", "4a", 0, 0, 0], ["Sn", "4b", 0, 0, 0.5], ["Sb", "8d", 0.2234, 0.25, 0.125]], "relaxed_in": "r²SCAN+rVV10", "starting_structure": "a calculated one from the Materials Project"}, "ground_state": {"method": "r²SCAN+rVV10", "program": "our DFT code", "energy_above_hull_meV_per_atom": 0, "magnetic_order": "none"}, "notes_on_the_results": {"notes": ["Aligned by the mean electrostatic potential, HSE06's valence-band top lies 0.15 eV below r²SCAN+rVV10's, and its conduction-band bottom 0.19 eV above r²SCAN+rVV10's, whose gap is 0.24 eV with the supercell's settings. Spin–orbit coupling is left out, and may narrow that gap by up to a few tenths of an eV. Unless it is said below, a deep level stays put while those edges move, so its depth changes by that edge's shift.", "The level (+1/0) is shallow: no deeper state of its electron was found by a search that began in PBEsol, and a hydrogen-like model with a calculated band mass of 0.053 free-electron masses binds it by under 0.01 eV.", "At a charge of +1, it has 4 Sb at 2.69 Å, where Zn had 4 Sb at 2.63 Å.", "At a charge of −1 the extra electrons spread widely from each of the search's usual starting structures that settled in PBEsol, whose conduction band lies too low. So three distorted starting structures were relaxed again at a k-point where that band lies 0.44 eV higher. None gave a settled structure with those electrons localised in the gap. A DX centre isn't ruled out.", "With so narrow a gap in r²SCAN the bands are far from parabolic, so the band mass is rough, and so is a shallow level's depth. Only the nearest neighbours are listed, so longer bonds may be left out.", "The remaining notes are on the crystal's structure and ground state.", "In r²SCAN+rVV10, a gap as narrow as this crystal's is often half the real one, or less."]}, "run_times": {"this_property": ["Our DFT code, r²SCAN single point, 2 runs (8 atoms): 7 s (36 k-points) and 10 s (147 k-points) on 4 vCPUs (AMD EPYC).", "Our DFT code, r²SCAN single point with band energies, 5 runs (8 atoms): from 10 s (75 k-points, bands at 4 k-points) to 23 s (5×5×5 k-mesh, bands at 61 k-points) on 4 vCPUs (AMD EPYC), summing to 68 s.", "Our DFT code, HSE06 single point with band energies, 2 runs (8 atoms, 75 k-points, bands at 3 k-points): 73 s to 1.9 min each on 16 vCPUs (AMD EPYC).", "Our DFT code, r²SCAN DFPT permittivity and Born charges with their ground state (8 atoms, 32 k-points): 4.1 min on 4 vCPUs (AMD EPYC).", "Our DFT code, r²SCAN DFPT Γ-point phonons with their ground state (8 atoms, 32 k-points): 21 min on 4 vCPUs (AMD EPYC).", "pydefect, finite-size charge corrections, 6 runs: 2 s each on 4 vCPUs (Intel Xeon), summing to 12 s.", "Its runs, timed or not, include those on the perfect crystal, and any on an element, but not those behind its hull of competing phases."]}}